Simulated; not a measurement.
{"formula": "Cu2ZnSiSe1.5S2.5", "space_group": "Pmn2_1", "property": "random alloy", "of": {"alloy": "Cu2ZnSi(Se1-xSx)4", "x": 0.625}, "method": {"name": "r²SCAN on a special quasirandom cell of 96 atoms, at 0 K and without the entropy of mixing; the gap is HSE06's without spin–orbit coupling, self-consistent on one k-point, plus what a dense mesh adds in the end members, and with degenerate band edges averaged", "program": "The DFT code, and icet 4.0 for the arrangement", "known_error": "In our tests on 80 compounds of Cu or Ag, HSE06 missed the measured gap by 0.35 eV on average, and was usually too narrow; in 15 alloys, mostly of tetrahedral semiconductors, its bowing was 0.2 eV off on average."}, "notes": ["A point with no name holds a band edge of an end member, and in the alloy may lie on a valley's slope.", "In so small a cell the nearest of the shared sites are filled in an ordered way, and not at random.", "The distances are means over each shared site's 4 nearest atoms.", "Se is spread evenly over 3 kinds of site, though real atoms may prefer one.", "Coordinates of k are in the reciprocal axes of the conventional cell."], "values": {"band_gap_eV": 2.27, "band_gap_with_spin_orbit_eV": 2.26, "gap_type": "direct", "valence_top_at": "Γ", "conduction_bottom_at": "Γ", "gaps_to_the_conduction_edge_at_other_points_eV": {"near k = (0, 0, 0.4)": 2.59}, "bowing_at_this_x_eV": 0.14, "end_members_gaps_in_this_structure_eV": {"Cu2ZnSiSe4": 1.68, "Cu2ZnSiS4": 2.67}, "mixing_energy_meV_per_atom": 8.0, "interaction_parameter_eV_per_shared_site": 0.069, "formation_energy_eV_per_atom": -0.599, "density_g_per_cm3": 4.56, "volume_Å3_per_atom": 19.07, "volume_above_vegards_law_percent": -0.1, "mean_nearest_neighbour_distances_Å": {"Cu–Se": 2.41, "Cu–S": 2.29, "Zn–Se": 2.45, "Zn–S": 2.36, "Si–Se": 2.28, "Si–S": 2.16}}, "structure": {"cell": {"a": 7.47, "b": 6.547, "c": 6.238}, "sites": [["Cu", "4b", 0.2492, 0.1721, 0], ["Zn", "2a", 0, 0.3491, 0.49], ["Si", "2a", 0, 0.67, 0.9904], [{"Se": 0.375, "S": 0.625}, "2a", 0, 0.3527, 0.874], [{"Se": 0.375, "S": 0.625}, "2a", 0, 0.6808, 0.3429], [{"Se": 0.375, "S": 0.625}, "4b", 0.2382, 0.835, 0.8711]], "relaxed_in": "r²SCAN", "starting_structure": "one between the relaxed Cu2ZnSiSe4 and Cu2ZnSiS4, both begun in the structure of Cu2ZnSiSe4, which is a calculated one from the Materials Project"}, "ground_state": {"method": "r²SCAN", "program": "dft", "energy_above_hull_meV_per_atom": 11}, "notes_on_the_results": {"notes": ["The structure is the supercell's average, in Cu2ZnSiSe4's symmetry, and the atoms lie up to 0.20 Å from its sites. A learned potential took the relaxation's first steps, and DFT finished it.", "The formation energy is relative to fcc Cu, hcp Zn, diamond Si, orthorhombic S₈ and trigonal Se.", "The SiSe₂ on the hull lies 9 meV per atom below a measured form, which is in space group Ibam (COD 2107125)."]}, "run_times": {"this_property": ["r²SCAN single point, 3 runs (16 atoms): from 18 s (128 k-points) to 59 s (120 k-points) on 4 vCPUs, summing to 1.7 min.", "r²SCAN relaxation (16 atoms, 54 k-points, 5 steps): 54 s on 4 vCPUs (Intel Xeon 6975P-C).", "r²SCAN single point with band energies (16 atoms, 72 k-points, bands at 92 k-points): 1.9 min on 4 vCPUs (Intel Xeon 6975P-C).", "r²SCAN single point with band energies (16 atoms, 72 k-points, bands at 4 k-points): 8 s on 16 vCPUs (AMD EPYC).", "The learned potential PET-MAD, first guess at the structure, which DFT may not use (16 atoms): 38 s on 4 vCPUs (AMD EPYC).", "r²SCAN single point, 4 runs (16 atoms): from 19 s to 36 s (both of those: 48 k-points) on 4 vCPUs (AMD EPYC), summing to 1.8 min.", "r²SCAN relaxation (16 atoms, 36 k-points, 4 steps): 18 s on 4 vCPUs (AMD EPYC).", "r²SCAN relaxation (96 atoms, 2×2×2 k-mesh, 4 steps): 1.9 min on 16 vCPUs (AMD EPYC).", "r²SCAN single point with band energies, 2 runs: 13 s (16 atoms, 36 k-points, bands at 72 k-points) and 30 s (96 atoms, 1 k-point, bands at 3 k-points) on 16 vCPUs (AMD EPYC).", "r²SCAN single point with band energies, 3 runs (16 atoms): from 9 s to 14 s (both of those: 6 k-points, bands at 3 k-points) on 4 vCPUs (AMD EPYC), summing to 36 s.", "The learned potential PET-MAD, relaxations of the shaken end members, with the choice of their supercell (96 atoms): 52 s on 4 vCPUs (AMD EPYC).", "HSE06 single point with band energies, 4 runs (16 atoms, bands at 3 k-points): from 21 s (6 k-points) to 47 s (54 k-points) on 16 vCPUs (AMD EPYC), summing to 2.0 min.", "icet and the learned potential PET-MAD, search for a special quasirandom structure, and its relaxation to start DFT from (96 atoms): 65 s on 4 vCPUs (AMD EPYC).", "r²SCAN+SOC single point with band energies, 2 runs (16 atoms, 6 k-points, bands at 3 k-points): 24 to 38 s each on 4 vCPUs (AMD EPYC).", "HSE06 single point with unfolded bands (96 atoms, 1 k-point, bands at 3 k-points): 30 min on 16 vCPUs (AMD EPYC).", "Together these used 10 vCPU-hours.", "Its runs, timed or not, include those on its pure end members."]}}